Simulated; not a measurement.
{"reaction": "[WO₂(OH)₂(H₂O)₂] + C₂H₅NO₂ ⇌ [WO₂(C₂H₄NO₂)(OH)(H₂O)] + 2 H₂O", "what": "Exchange of hydroxide, oxide or water for C₂H₅NO₂, to give W(VI) with 1 × acetohydroxamate, at a net charge of 0", "ligand": {"name": "acetohydroxamate", "as_a_neutral_molecule": "C₂H₅NO₂", "SMILES_without_its_movable_protons,_and_with_its_donors_numbered": "CC(=[O:1])[N-:3][O-:2]"}, "about": "An equilibrium in water at 25 °C and infinite dilution, of the sort that decides what wet etches, cleans and polishes dissolve and keep in solution. A complex here has one central atom, and is given in its lowest form found, with whatever number of bound waters that has. Ions and ligands are crossed to fill series, so many of these species would really precipitate, polymerise or react further, or form too slowly to be seen, and none of that is considered.", "series": ["Exchange of hydroxide, oxide or water for C₂H₅NO₂, to give M(VI) with 1 × acetohydroxamate, at a net charge of 0", "Exchange of hydroxide, oxide or water for L, with a charge of 0, to give W(VI) with 1 × L, at a net charge of 0", "Exchange of hydroxide, oxide or water for C₂H₅NO₂, to give W(VI) with n × acetohydroxamate, at a net charge of 0", "Exchange of hydroxide, oxide or water for C₂H₅NO₂, to give W(VI) with 1 × acetohydroxamate, at a net charge of q"], "method": {"solvent": "There are two models of the water, both inside a continuum. The fuller one gives each solute 12 explicit outer waters, beyond any that are bound to its centre. The other has no outer waters. The continuum has no hydrogen bonds, and hydrates small or highly charged ions too weakly, so without outer waters a reaction that neutralises charge is often too favourable by many powers of ten.", "structures": "The learned potential OrbMol-v2, with a cheap continuum and corrections from DFT, searched the number of bound waters, the donors, the protons' places, the shape and the conformation. The lowest forms were then relaxed in B3LYP-D4 by PySCF, in C-PCM water with SMD's radii, with def2-SVP on H to F, def2-TZVP on heavier atoms (less the main groups' f functions), and diffuse functions on N, chalcogens and halogens. They were ranked by their free energy in ωB97M-V, the main method, less 8 kJ/mol for each bound water, which is our estimate of its gain from outer waters. The lowest was given outer waters, as were any close second and any likely form with one or two more bound waters, which may last only among outer ones. The lowest of those was then taken, by that method and the potential's vibrations, or by DFT's own where those were in doubt. It's used in every method. The model with no outer waters uses the form from which that cluster was begun, which needn't be its own lowest. Except under its clusters, a species is described below as it is with no outer waters.", "outer_waters": "The learned potential searched about 250 arrangements of the outer waters on that form, and B3LYP-D4 relaxed the whole of the likeliest cluster in which the solute keeps its protons and ligands. Its vibrations are from one-sided differences of DFT's forces, less the potential's estimate of their anharmonic error. A solute X has the chemical potential of X(H₂O)₁₂, less that of (H₂O)₁₂ at a twelfth of the liquid's concentration. One minimum so stands for the liquid's many arrangements. Bound waters may come off as it relaxes, which leaves more than 12 outer ones, and those further ones are subtracted at water's own chemical potential. The solute's conformation isn't searched again among the waters, so it may keep an inner hydrogen bond that they would really open. A free ligand, or an ion with only water's ligands, usually has the mean of two or three independent searches. Any CCSD(T) value with outer waters is ωB97M-V's, plus what CCSD(T) changes in the reaction without them, in which each proton is for this counted as H₃O⁺ less H₂O. There is none if a species has another form among the waters.", "free_energies": "All methods share the terms for nuclear motion: a rigid rotor with B3LYP-D4's unscaled harmonic vibrations, from differences of its forces, with Grimme's free-rotor entropy for modes under about 100 cm⁻¹. Small imaginary wavenumbers, which waters' nearly free turns often give, count as real. The terms include the spin's multiplicity and the symmetry number, which for a complex and its clusters is that of its donors on the nearest ideal polyhedron, halved if it's chiral and its ligand isn't. A linear complex has the whole molecule's, if that is larger. Other forms, conformers and orbital degeneracy aren't counted. Solutes are at 1 mol/L, and water is the pure liquid.", "stand_ins": "So it searched again, with a closed-shell element standing in for the centre, for the outer waters of [WO₂(OH)₂(H₂O)₂], and for the outer waters of [WO₂(C₂H₄NO₂)(OH)(H₂O)]. DFT relaxed both results with the real element, and the second was taken if it was clearly lower or a new form.", "energies": "Final energies are single points by PySCF, in the def2-TZVPD basis with density fitting, in SMD's continuum of water at 25 °C, with SMD18's radii for Br and I and at least 2 Å for each metal. Elements past Kr have def2's scalar-relativistic core potentials, and there is no other relativity, no spin–orbit coupling and no counterpoise correction. The second continuum is C-PCM, with 1.2 times the van der Waals radii (1.32 Å for H, and at least 2.4 Å for metals) and no surface tensions. The values in a vacuum are on the same structures. There most ions with two or more negative charges don't bind their last electrons, which only the basis holds in. CCSD(T) is a composite estimate of its basis limit in a vacuum, with ωB97M-V's solvation energy added: Hartree–Fock in quadruple zeta, MP2's correlation extrapolated from triple and quadruple zeta (both by PySCF), and Psi4's DLPNO-CCSD(T) less its local MP2 in triple zeta, with its normal cut-offs, but for a tight one on pairs and looser ones on triples. The bases are jun-cc-pV(n+d)Z for H, B to F and Al to Cl, cc-pwCVnZ for the d block, and aug-cc-pwCVnZ less its highest diffuse shell for the heavier p block, with core potentials from Cu on. The d block's outer cores and the heavier p block's d shells are correlated, and other cores are frozen. On 14 small reactions of ours, the local approximation was 0.014 eV (0.6% of their mean size) from canonical CCSD(T) on average, and at most 0.04 eV (3%), and bound every complex a little too weakly. The local approximation can err more for a metal's oxo ions than for other species. On seven such reactions it was within 0.04 eV of canonical CCSD(T) for four, and off by 1.0, 2.2 and 2.3 powers of ten for the rest, the last being for HMnO₄'s pKa with no outer waters, which it puts at −2.0 against the canonical −4.3 (about 50% off).", "water": "With outer waters, a water molecule's chemical potential is the step from (H₂O)₁₂ to (H₂O)₁₃, by the means of about 16 searches of each. Without them, it's that of one molecule in the continuum, at 55.34 mol/L.", "properties": "Charges, spins and Wiberg's bond orders are of ωB97M-V's orbitals in SMD, in intrinsic atomic orbitals that are built on the free atoms' Hartree–Fock orbitals. The frontier levels are that calculation's too, where the lowest empty one is often a diffuse state, and the dipole is about the centre of mass.", "tests": "Of 464 species that were searched again with twice the starts, 13 came out over 14 kJ/mol lower with outer waters, which is 2.5 powers of ten in a constant, and 13 as much higher. The largest fall was 25 kJ/mol. Of 925 searches of outer waters on ions that had several, 1 ended over 25 kJ/mol above their middle one, or the lower of two. Such a stray is left out, but wouldn't be noticed in a complex with a ligand, which nearly always has only one. In 189 reactions with no outer waters, ωB97M-V/def2-QZVPPD was 2.9 kJ/mol from the main method on average (4.2% of their free energies' mean size). In 189 reactions with no outer waters, ωB97M-V by Psi4 was 0.9 kJ/mol from the main method on average (1.3% of their free energies' mean size).", "runs": "The runs below include those on rival forms, whose warnings needn't apply to the forms that are used."}, "results": [{"model": "with 12 outer waters", "equation": "[WO₂(OH)₂(H₂O)₂] + C₂H₅NO₂ ⇌ [WO₂(C₂H₄NO₂)(OH)(H₂O)] + 2 H₂O", "known_error": "We found too few measured constants of this sort to check it. As a rough guide, this is the check of our binding constants. Against 553 binding constants that were measured, or follow from measured constants, ωB97M-V's values with 12 outer waters were 2.5 powers of ten off on average (50% of their mean size), with a mean error of +1.8.", "scatter": "Independent searches of one solute's outer waters scatter by about 6 kJ/mol, which here is a standard deviation of about 1.3 in the value.", "log₁₀ K of exchange": {"ωB97M-V": 6.1, "PBE0-D3(BJ)": 7.2, "r²SCAN-D4": 6.3, "CCSD(T)": 7.4}, "agreement": "The 4 methods agree in sign, and span 1.3, or 21% of ωB97M-V's value. They share the structures and the model of the water, whose errors aren't in that spread."}, {"model": "with no outer waters", "equation": "[WO₂(OH)₂(H₂O)₂] + C₂H₅NO₂ ⇌ [WO₂(C₂H₄NO₂)(OH)(H₂O)] + 2 H₂O", "known_error": "We found too few measured constants of this sort to check it. As a rough guide, this is the check of our binding constants. Against 553 binding constants that were measured, or follow from measured constants, ωB97M-V's values with no outer waters were 9.3 powers of ten off on average (185% of their mean size), with a mean error of +9.3.", "log₁₀ K of exchange": {"ωB97M-V": 7.7, "PBE0-D3(BJ)": 8.0, "r²SCAN-D4": 7.7, "LC-ωPBE-D3(BJ)": 8.3, "CCSD(T)": 8.9}, "agreement": "The 5 methods agree in sign, and span 1.2, or 16% of ωB97M-V's value. They share the structures and the model of the water, whose errors aren't in that spread.", "in_another_continuum": {"ωB97M-V in C-PCM": 8.1}}], "free_energy's_parts_kJ_per_mol": {"ωB97M-V energy in a vacuum": -57.5, "ωB97M-V SMD solvation": 18.4, "B3LYP-D4 nuclear motion, with spin and symmetry": -4.7, "total with no outer waters": -43.7, "ωB97M-V change to the model with outer waters": 8.8, "total with 12 outer waters": -35.0}, "species": [{"species": "[WO₂(OH)₂(H₂O)₂]", "spin": "singlet", "coordination_number": 6, "shape": "distorted octahedral", "opposite_each_other": ["H₂O and O", "H₂O and O"], "bonds_to_the_centre": [{"donor": "O", "B3LYP-D4_lengths_Å": [1.736, 1.736], "ωB97M-V_bond_orders": [1.66, 1.66]}, {"donor": "OH", "B3LYP-D4_lengths_Å": [1.942, 1.942], "ωB97M-V_bond_orders": [0.75, 0.75]}, {"donor": "H₂O", "B3LYP-D4_lengths_Å": [2.368, 2.371], "ωB97M-V_bond_orders": [0.2, 0.2]}], "ωB97M-V_charges_e": {"W": 2.06, "O, on average": -0.73, "OH, on average": -0.44, "H₂O, on average": 0.14}, "most_positive_proton": {"on": "O", "ωB97M-V_charge_e": 0.435, "B3LYP-D4_bond_length_Å": 0.972}, "ωB97M-V_levels_eV": {"highest filled": -10.735, "lowest empty": 0.649}, "ωB97M-V_dipole_D": 15.81, "ωB97M-V_SMD_solvation_energy_kJ_per_mol": -199.1, "CCSD_T1_diagnostic": 0.0209, "B3LYP-D4_zero_point_energy_kJ_per_mol": 213.3, "symmetry_number": 2, "searched": {"relaxations by the learned potential": 264, "constitutions ranked by DFT": 16, "forms that DFT began to relax": 6}, "other_forms": [{"form": "[WO₂(OH)₂(H₂O)]", "spin": "singlet", "shape": "trigonal bipyramidal", "donors": {"O": 2, "OH": 2, "H₂O": 1}, "free_energy_above_it_with_no_outer_waters_kJ_per_mol": {"ωB97M-V": 1.0, "PBE0-D3(BJ)": -3.0, "r²SCAN-D4": 3.3, "LC-ωPBE-D3(BJ)": -0.4}}, {"form": "[WO₂(OH)₂]", "spin": "singlet", "shape": "tetrahedral", "donors": {"O": 2, "OH": 2}, "free_energy_above_it_with_no_outer_waters_kJ_per_mol": {"ωB97M-V": 2.8, "PBE0-D3(BJ)": -4.5, "r²SCAN-D4": 8.2, "LC-ωPBE-D3(BJ)": -1.0}}], "its_clusters_with_outer_waters": [{"hydrogen_bonds_given_to_the_outer_waters": 6, "hydrogen_bonds_taken_from_them": 5, "ωB97M-V_charge_on_them_e": 0.2, "B3LYP-D4_bonds_to_the_centre_Å": {"O": [1.749, 1.761], "OH": [1.928, 1.93], "H₂O": [2.247, 2.318]}, "ωB97M-V_chemical_potential_less_that_with_no_outer_waters_kJ_per_mol": -12.8}, {"hydrogen_bonds_given_to_the_outer_waters": 4, "hydrogen_bonds_taken_from_them": 5, "ωB97M-V_charge_on_them_e": 0.04, "B3LYP-D4_bonds_to_the_centre_Å": {"O": [1.741, 1.744], "OH": [1.932, 1.949], "H₂O": [2.291, 2.396]}, "ωB97M-V_chemical_potential_less_that_with_no_outer_waters_kJ_per_mol": 10.9}, {"hydrogen_bonds_given_to_the_outer_waters": 6, "hydrogen_bonds_taken_from_them": 6, "ωB97M-V_charge_on_them_e": 0.17, "B3LYP-D4_bonds_to_the_centre_Å": {"O": [1.741, 1.758], "OH": [1.93, 1.941], "H₂O": [2.297, 2.316]}, "ωB97M-V_chemical_potential_less_that_with_no_outer_waters_kJ_per_mol": -12.2}]}, {"species": "C₂H₅NO₂", "spin": "singlet", "the_ligands'_movable_protons_are_on": {"amide N": 1, "O on N": 1}, "most_positive_proton": {"on": "O", "ωB97M-V_charge_e": 0.414, "B3LYP-D4_bond_length_Å": 0.982}, "ωB97M-V_most_negative_donor's_charge_e": -0.68, "ωB97M-V_levels_eV": {"highest filled": -9.437, "lowest empty": 1.103}, "ωB97M-V_dipole_D": 4.94, "ωB97M-V_SMD_solvation_energy_kJ_per_mol": -39.8, "CCSD_T1_diagnostic": 0.0153, "B3LYP-D4_zero_point_energy_kJ_per_mol": 201.1, "symmetry_number": 1, "searched": {"relaxations by the learned potential": 132, "constitutions ranked by DFT": 3, "forms that DFT began to relax": 4}, "its_clusters_with_outer_waters": [{"hydrogen_bonds_given_to_the_outer_waters": 2, "hydrogen_bonds_taken_from_them": 3, "ωB97M-V_charge_on_them_e": -0.04, "ωB97M-V_chemical_potential_less_that_with_no_outer_waters_kJ_per_mol": 6.0}, {"hydrogen_bonds_given_to_the_outer_waters": 2, "hydrogen_bonds_taken_from_them": 3, "ωB97M-V_charge_on_them_e": 0.0, "ωB97M-V_chemical_potential_less_that_with_no_outer_waters_kJ_per_mol": 9.5}, {"hydrogen_bonds_given_to_the_outer_waters": 2, "hydrogen_bonds_taken_from_them": 3, "ωB97M-V_charge_on_them_e": -0.02, "ωB97M-V_chemical_potential_less_that_with_no_outer_waters_kJ_per_mol": 3.8}]}, {"species": "[WO₂(C₂H₄NO₂)(OH)(H₂O)]", "spin": "singlet", "coordination_number": 6, "shape": "distorted octahedral", "opposite_each_other": ["H₂O and O", "O and carbonyl O of C₂H₄NO₂", "O on N of C₂H₄NO₂ and OH"], "bonds_to_the_centre": [{"donor": "O on N of C₂H₄NO₂", "B3LYP-D4_lengths_Å": [2.044], "ωB97M-V_bond_orders": [0.56]}, {"donor": "carbonyl O of C₂H₄NO₂", "B3LYP-D4_lengths_Å": [2.192], "ωB97M-V_bond_orders": [0.34]}, {"donor": "O", "B3LYP-D4_lengths_Å": [1.734, 1.741], "ωB97M-V_bond_orders": [1.67, 1.63]}, {"donor": "OH", "B3LYP-D4_lengths_Å": [1.918], "ωB97M-V_bond_orders": [0.81]}, {"donor": "H₂O", "B3LYP-D4_lengths_Å": [2.392], "ωB97M-V_bond_orders": [0.18]}], "ωB97M-V_charges_e": {"W": 2.04, "C₂H₄NO₂": -0.32, "O, on average": -0.72, "OH": -0.4, "H₂O": 0.13}, "the_ligands'_movable_protons_are_on": {"amide N": 1}, "most_positive_proton": {"on": "O", "ωB97M-V_charge_e": 0.436, "B3LYP-D4_bond_length_Å": 0.972}, "ωB97M-V_levels_eV": {"highest filled": -9.612, "lowest empty": 0.769}, "ωB97M-V_dipole_D": 16.06, "ωB97M-V_SMD_solvation_energy_kJ_per_mol": -158.9, "CCSD_T1_diagnostic": 0.0211, "B3LYP-D4_zero_point_energy_kJ_per_mol": 295.4, "symmetry_number": 0.5, "searched": {"relaxations by the learned potential": 176, "constitutions ranked by DFT": 28, "forms that DFT began to relax": 10}, "other_forms": [{"form": "[WO₂(C₂H₄NO₂)(OH)]", "spin": "singlet", "shape": "trigonal bipyramidal", "donors": {"carbonyl O of C₂H₄NO₂": 1, "O on N of C₂H₄NO₂": 1, "OH": 1, "O": 2}, "the_ligands'_movable_protons_are_on": {"amide N": 1}, "free_energy_above_it_with_no_outer_waters_kJ_per_mol": {"ωB97M-V": 8.4, "PBE0-D3(BJ)": 3.6, "r²SCAN-D4": 10.4, "LC-ωPBE-D3(BJ)": 5.5}}], "B3LYP-D4_harmonic_wavenumbers_cm⁻¹": "82 108 126 144 159 177 185 195 224 237 258 282 312 322 327 358 463 467 524 551 606 619 636 689 725 886 959 1002 1036 1040 1141 1326 1366 1412 1426 1545 1584 1628 3050 3137 3167 3566 3745 3777 3820", "B3LYP-D4_atoms_Å": "W 0.000 0.000 0.000; C -4.177 -0.855 1.212; C -2.891 -0.382 0.634; O -1.755 -0.784 1.054; N -2.867 0.489 -0.354; O -1.652 0.888 -0.811; H -5.039 -0.391 0.717; H -4.231 -1.950 1.106; H -4.190 -0.617 2.287; O 0.163 -1.380 -1.037; O 1.017 -0.675 1.480; O -0.400 1.671 1.665; O 0.996 1.227 -0.730; H -3.681 0.925 -0.790; H -1.060 1.443 2.340; H 1.210 -0.073 2.216; H -0.696 2.517 1.289", "its_clusters_with_outer_waters": [{"hydrogen_bonds_given_to_the_outer_waters": 4, "hydrogen_bonds_taken_from_them": 5, "ωB97M-V_charge_on_them_e": 0.12, "B3LYP-D4_bonds_to_the_centre_Å": {"O on N of C₂H₄NO₂": [2.058], "carbonyl O of C₂H₄NO₂": [2.211], "O": [1.749, 1.751], "OH": [1.88], "H₂O": [2.269]}, "ωB97M-V_chemical_potential_less_that_with_no_outer_waters_kJ_per_mol": -7.5}], "the_first_cluster's_B3LYP-D4_atoms_Å": "W 0.000 0.000 0.000; C -4.366 -0.433 0.721; C -2.984 -0.148 0.250; O -1.947 -0.532 0.902; N -2.774 0.530 -0.851; O -1.482 0.748 -1.217; H -5.118 -0.063 0.013; H -4.480 -1.518 0.856; H -4.509 0.048 1.701; O 0.140 -1.545 -0.807; O 0.756 -0.505 1.646; O -0.552 1.857 1.182; O 1.191 1.007 -0.795; H -3.498 0.828 -1.542; H -1.144 1.768 1.964; H 0.837 0.073 2.471; H -0.701 2.737 0.749; O -1.922 1.127 3.410; H -2.717 1.535 3.785; H -2.225 0.310 2.977; O 2.267 3.138 2.910; H 1.998 3.981 3.306; H 2.176 3.275 1.932; O 0.911 0.944 3.823; H -0.041 1.148 3.900; H 1.343 1.783 3.523; O -3.618 3.634 -3.691; H -4.155 4.282 -3.211; H -4.011 2.756 -3.463; O -3.493 -3.793 -0.675; H -4.365 -3.386 -0.567; H -3.026 -3.624 0.181; O -2.970 -0.715 -4.259; H -2.597 -1.367 -3.606; H -3.364 -1.252 -4.962; O -2.052 -3.231 1.607; H -1.988 -2.258 1.501; H -2.540 -3.361 2.434; O -1.152 3.208 -2.503; H -2.021 3.409 -2.927; H -1.256 2.303 -2.140; O -1.897 -2.484 -2.514; H -1.168 -2.138 -1.957; H -2.508 -2.926 -1.877; O -0.684 4.223 -0.077; H -0.927 3.974 -1.012; H -1.289 4.930 0.192; O -4.442 1.114 -2.980; H -5.378 0.868 -2.935; H -3.993 0.410 -3.526; O 2.024 3.504 0.189; H 1.829 2.612 -0.174; H 1.159 3.959 0.115"}], "run_times": ["a search by a learned potential (OrbMol-v2, with a cheap continuum), with single points by B3LYP-D4 in C-PCM water in PySCF, 3 runs (3 to 13 atoms): 18 to 95 s each on 8 vCPUs (AMD EPYC, Intel Xeon).", "relaxation of the likeliest forms by B3LYP-D4 in C-PCM water, in PySCF, 2 runs (13 to 17 atoms): 242 to 588 s each on 8 vCPUs (AMD EPYC, Intel Xeon).", "a search by a learned potential (OrbMol-v2, with a cheap continuum), with single points and forces by B3LYP-D4 in C-PCM water in PySCF, 2 runs (16 to 23 atoms): 152 to 785 s each on 8 vCPUs (AMD EPYC).", "relaxation of the likeliest forms by B3LYP-D4 in C-PCM water, in PySCF, 2 runs (3 to 10 atoms): 17 to 96 s each on 4 vCPUs (AMD EPYC).", "vibrations by B3LYP-D4 in C-PCM water, in PySCF, 4 runs (3 to 10 atoms): 5 to 236 s each on 4 vCPUs (AMD EPYC).", "def2-TZVPD single points in PySCF, in four functionals in SMD water, and in ωB97M-V also in C-PCM and a vacuum, 12 runs (3 to 17 atoms): 11 to 646 s each on 4 vCPUs (AMD EPYC).", "vibrations by B3LYP-D4 in C-PCM water, in PySCF, 3 runs (13 to 17 atoms): 216 to 326 s each on 16 vCPUs (Intel Xeon).", "a search for forms with more bound waters by a learned potential (OrbMol-v2, with a cheap continuum), with single points by B3LYP-D4 in C-PCM water in PySCF, 2 runs (16 to 20 atoms): 46 to 51 s each on 8 vCPUs (AMD EPYC).", "a search of outer waters by a learned potential (OrbMol-v2, with a cheap continuum), 7 runs (46 to 53 atoms): 609 to 1,365 s each on 32 vCPUs (AMD EPYC, Intel Xeon).", "relaxation with outer waters by B3LYP-D4 in C-PCM water, in PySCF, 11 runs (46 to 53 atoms): 311 to 1,237 s each on 16 vCPUs (AMD EPYC, Intel Xeon).", "a search of outer waters by a learned potential (OrbMol-v2, with a cheap continuum), with a closed-shell stand-in for the centre, 4 runs (49 to 53 atoms): 1,409 to 1,576 s each on 32 vCPUs (AMD EPYC).", "vibrations with outer waters by B3LYP-D4 in C-PCM water, in PySCF, 11 runs (46 to 53 atoms): 1,237 to 2,653 s each on 32 vCPUs (AMD EPYC, Intel Xeon).", "def2-TZVPD single points in PySCF, in three functionals in SMD water, 6 runs (46 to 49 atoms): 587 to 1,209 s each on 16 vCPUs (AMD EPYC, Intel Xeon).", "def2-TZVPD single points in PySCF, in three functionals in SMD water (53 atoms): 842 s on 32 vCPUs (AMD EPYC)."]}